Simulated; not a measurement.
{"formula": "AgAlS2", "space_group": "R3m", "property": "band gap", "method": {"name": "HSE06, without phonons or spin–orbit coupling, but for the values that name the coupling", "program": "dft", "known_error": "In our tests on 80 compounds of Cu or Ag, HSE06 missed the measured gap by 0.35 eV on average, and was usually too narrow."}, "notes": ["HSE06's band edges were sought on its k-mesh, at points where the ground state's bands lie at or near their edges, and where its own levels pointed to a narrower gap. So a place that symmetry doesn't fix is usually taken from those bands, and is only rough.", "Coordinates of k are in the reciprocal axes of the conventional cell."], "structure": {"cell": {"a": 3.517, "c": 20.664}, "sites": [["Ag", "3a", 0, 0, 0], ["Al", "3a", 0, 0, 0.1563], ["S", "3a", 0, 0, 0.4226], ["S", "3a", 0, 0, 0.8832]], "relaxed_in": "r²SCAN", "starting_structure": "a calculated one from the Materials Project"}, "values": {"band_gap_eV": 2.7, "gap_type": "indirect", "valence_top_at": "near k = (0, 0.14, 0.67)", "conduction_bottom_at": "Γ", "least_direct_gap_eV": 2.78, "least_direct_gap_at": "Γ", "band_gap_with_spin_orbit_eV": 2.69}, "measured": ["Measured on AgAlS2 (I-42d): band gap 3.13 eV (single crystal, room-temperature gap).", "Measured on AgAlS2 (chalcopyrite, I-42d): band gap 3.13 eV.", "Measured on AgAlS2 (I-42d): band gap 3.19 eV (single crystal, 300 K, thermoreflectance)."], "ground_state": {"method": "r²SCAN", "program": "dft", "energy_above_hull_meV_per_atom": 89, "band_gap_eV": 2.17, "magnetic_order": "none"}, "notes_on_the_results": {"notes": ["The gap with spin–orbit coupling is HSE06's, less the 0.01 eV that the coupling takes from the gap in r²SCAN on this structure.", "The remaining notes are on the crystal's structure and ground state.", "The crystal lies 89 meV per atom above another structure of this formula, a measured one (COD 1509153) in space group I-42d."]}, "run_times": {"this_property": ["HSE06 single point with band energies (4 atoms, 196 k-points, bands at 4 k-points): 15 s on 16 vCPUs (AMD EPYC).", "r²SCAN+SOC single point with band energies (4 atoms, 196 k-points, with a search for the band edges over many further k-points): 16 s on 4 vCPUs (Intel Xeon).", "Together these used 5.1 vCPU-minutes.", "Of these, the runs added for a study of the band edges with spin–orbit coupling (methods run: r²SCAN+SOC) used 64 vCPU-seconds.", "A calculation may also rest on runs that weren't added for it."]}}